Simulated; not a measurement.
{"material": "amorphous SiO₂/largely crystalline HfO₂ with an oxide layer of 75% Pr and 25% Zr", "family": "dipole layers between amorphous silica and largely crystalline hafnia", "design": {"dopant": "Zr", "codopant": "Pr", "share": 75}, "added_cations_1e14_per_cm2": {"Pr": 5.44, "Zr": 1.81}, "method": "Learned potentials made this structure. NEP89 quenched the two films, and PET-MAD relaxed them, and then, with every mass set to 25 u, melted the middle of the stack at 5000 K, held it at 3200 K for 4.5 ps, cooled it to 1400 K in 9 ps and then to 100 K, and relaxed it. r²SCAN in our DFT code at 500 eV (PAW, Γ point, dipole correction) then relaxed it for up to 12 steps, towards 0.12 eV/Å. Atoms tagged 0 stayed where the potentials put them, and those tagged 2 moved as one body. The undoped stacks' and crystalline oxides' values were calculated beforehand in our DFT code, with the same PAW files. A threshold shift is the vacuum step of a blank, which is the same stack with a layer of HfO₂, less this stack's. The learned potential is poor for open 4f shells, so it melted La in place of Pr, and only the DFT relaxation tells the two apart. There Pr is trivalent, with its 4f electrons held in the core, so their levels are left out of the gap.", "check_against_measurements": "This method missed its check: for six elements, differences between mean shifts were 0.32 V off, where 0.25 was allowed and predicting no change gives 0.44. That supports a large change's direction, and not its size. The other quantities are unchecked. No measured shift was compared for Pr. No measured shift was compared for Zr.", "limits": "There is no silicon channel, gate metal or fixed charge, and the layer was put at the interface by hand. The potentials have no explicit long-range electrostatics. PET-MAD's energies favour large dipoles more than r²SCAN's do, so it probably exaggerates differences between layers. The slab's free faces can set its gap. The melt's height is fixed by an assumed volume for each oxide, which the added thickness mostly repeats.", "note": "This is one small glass. Its step scatters from glass to glass by 0.6 to 1.2 V, depending on the layer, so only the mean of many is a prediction. A state's shares are as our DFT code divides it among the atoms, and another division would give other shares.", "caution": "Some of these results are doubtful; see the notes after them.", "zero_of_the_shifts": "The blank only adds HfO₂ to HfO₂, which should shift nothing, yet its vacuum step lies 0.26 ± 0.05 V from that of the stack with no layer, for an unknown cause. So the zero of these shifts is unsure by about that much, and those from the blank were mostly more negative than the measured ones.", "threshold_shift_of_all_cells_V": {"mean": -0.411, "standard_error": 0.062, "cells": 128, "mean_from_the_stack_with_no_layer": -0.146}, "r2SCAN": {"vacuum_step_hafnia_less_silica_eV": -0.878, "slab_gap_eV": 4.297, "highest_filled_state_shares": {"Si": 0.0, "O": 0.93, "Hf": 0.06, "Pr": 0.01, "Zr": 0.0}, "lowest_empty_state_shares": {"Si": 0.03, "O": 0.45, "Hf": 0.09, "Pr": 0.15, "Zr": 0.28}, "threshold_shift_V": -0.723, "largest_force_left_eV_per_angstrom": 0.093, "dopants": {"Pr": {"effective_coordination_number": 5.44, "oxygen_bond_angstrom": 2.425, "share_of_its_oxygens_on_Si": 0.66, "share_of_its_oxygens_on_Hf": 0.48}, "Zr": {"effective_coordination_number": 5.16, "oxygen_bond_angstrom": 2.078, "share_of_its_oxygens_on_Si": 0.6, "share_of_its_oxygens_on_Hf": 0.3}}, "Si_O_Si_bridges": 37, "oxygens_on_one_Si": 22, "O_O_bonds": 0}, "structure_from_the_learned_potentials": {"cell_angstrom": [10.5, 10.5, 29.0], "elements": "Si Si Si Si O Si O O O O O O O O Si O Si O O O O Si Si O Si O Si Si O Si O Si O O Si O O Si Si O Si O O O Si O Si O O O O O O O O Si O O O Si O O O O O O Si O O O Si O O O O Hf Hf Hf O O Hf O Hf O Hf O O Hf O O Hf Hf O O Hf Hf O O Hf Hf O O O O Hf O O Hf O Hf O O Hf O O O O O O O Hf O O O O Hf Hf O O O O O Hf Hf O O O O O O O O Hf Hf Pr Pr O O O Pr O O O O Zr O Zr Pr O Pr O Pr O O O", "tags": "101101010100101010011001100100000010100100011100110111110010110101011110122222222111122111122121111111221112212121212212111211212211122212122222111111111111111111111", "positions_angstrom": [[3.271, 0.156, 11.548], [0.029, 0.477, 6.022], [8.26, 1.003, 14.955], [2.047, 2.41, 9.672], [0.359, 4.674, 5.383], [9.583, 3.33, 10.778], [9.82, 3.483, 7.405], [9.289, 8.525, 12.411], [0.684, 6.24, 7.593], [6.9, 9.257, 11.519], [0.181, 1.954, 5.371], [3.672, 9.9, 7.674], [0.27, 6.939, 9.966], [10.15, 7.222, 5.394], [4.552, 3.839, 9.346], [7.643, 7.976, 5.472], [9.34, 6.194, 9.999], [6.54, 6.491, 7.27], [8.519, 3.264, 5.102], [3.593, 9.684, 10.308], [9.916, 8.466, 19.313], [5.299, 6.483, 8.282], [2.772, 0.63, 7.073], [7.174, 0.857, 13.718], [8.356, 8.791, 11.098], [7.267, 3.893, 7.324], [9.726, 9.904, 8.543], [6.548, 5.785, 14.114], [4.418, 3.445, 7.774], [9.18, 8.419, 5.899], [9.658, 9.838, 5.223], [4.358, 3.107, 6.203], [4.987, 6.878, 5.191], [2.139, 1.494, 8.301], [3.158, 2.757, 14.932], [1.559, 10.446, 6.231], [2.104, 10.295, 12.631], [0.732, 6.16, 5.963], [6.57, 6.749, 5.682], [5.133, 7.994, 8.904], [3.713, 6.039, 5.854], [9.44, 8.628, 7.518], [3.912, 6.239, 7.458], [5.321, 2.93, 10.405], [3.744, 8.852, 8.943], [6.646, 5.416, 15.719], [8.556, 4.02, 8.279], [9.779, 0.637, 7.467], [4.663, 0.504, 12.318], [3.012, 3.676, 16.27], [2.232, 6.563, 5.461], [0.537, 2.823, 10.162], [5.255, 5.334, 9.428], [8.24, 7.274, 10.461], [8.451, 3.128, 9.616], [9.54, 5.895, 16.622], [7.074, 5.351, 5.031], [8.817, 5.601, 8.602], [9.286, 2.54, 12.108], [9.993, 3.36, 5.794], [9.567, 4.958, 11.029], [2.581, 1.521, 10.924], [3.708, 4.437, 5.506], [0.723, 9.235, 8.832], [3.584, 1.677, 6.114], [5.329, 5.011, 13.374], [7.146, 3.866, 5.7], [2.923, 3.788, 9.716], [2.599, 7.692, 8.95], [8.894, 9.872, 9.921], [1.022, 7.568, 8.681], [5.812, 2.971, 5.47], [8.641, 6.454, 17.862], [0.743, 6.645, 23.916], [7.746, 6.644, 23.909], [4.246, 0.026, 22.438], [5.995, 2.69, 23.539], [7.745, 0.027, 22.44], [5.995, 4.161, 22.146], [9.497, 6.689, 21.953], [9.494, 2.69, 23.545], [5.563, 0.192, 17.959], [2.207, 7.104, 16.805], [5.392, 2.818, 17.097], [0.71, 9.659, 18.344], [5.996, 6.688, 21.953], [9.496, 4.161, 22.155], [4.007, 3.917, 18.148], [5.882, 5.028, 18.316], [4.205, 5.243, 20.322], [9.448, 6.747, 13.385], [7.746, 5.275, 22.436], [7.741, 3.838, 23.966], [4.494, 2.582, 19.673], [0.746, 5.277, 22.441], [6.082, 1.306, 19.657], [1.102, 8.835, 16.531], [4.061, 8.312, 12.951], [7.144, 3.892, 17.162], [2.695, 1.434, 19.84], [9.809, 1.27, 14.749], [2.616, 0.112, 18.307], [2.492, 1.441, 21.956], [2.494, 9.414, 22.155], [9.382, 1.553, 19.69], [2.113, 8.102, 18.814], [4.303, 0.11, 20.306], [0.743, 0.028, 22.442], [5.997, 1.438, 21.956], [5.871, 6.451, 19.791], [2.491, 6.692, 21.958], [10.078, 3.223, 19.106], [4.245, 5.276, 22.437], [3.946, 8.313, 16.881], [4.247, 6.642, 23.911], [7.738, 5.803, 20.334], [9.494, 9.412, 22.15], [4.246, 3.835, 23.964], [7.496, 2.491, 18.785], [5.996, 9.41, 22.149], [4.207, 9.147, 18.662], [7.737, 0.347, 20.325], [6.153, 8.029, 18.588], [0.744, 1.395, 23.916], [2.236, 2.996, 18.715], [9.505, 6.638, 19.772], [2.495, 2.689, 23.542], [0.771, 0.472, 20.237], [7.744, 9.086, 23.966], [0.742, 9.087, 23.967], [0.734, 5.747, 20.252], [7.713, 10.289, 15.947], [2.623, 6.508, 19.911], [2.494, 7.94, 23.543], [4.246, 9.084, 23.965], [0.745, 3.838, 23.969], [3.103, 5.758, 18.066], [7.745, 1.395, 23.915], [4.238, 7.772, 20.136], [4.244, 1.393, 23.91], [2.495, 4.162, 22.152], [9.494, 1.441, 21.959], [5.995, 7.938, 23.539], [9.494, 7.939, 23.539], [2.972, 5.956, 13.014], [0.815, 1.786, 13.06], [9.093, 4.332, 16.46], [5.146, 9.885, 15.072], [2.141, 1.468, 15.15], [0.536, 2.91, 17.078], [2.562, 3.513, 13.604], [7.945, 5.429, 13.329], [0.599, 5.816, 17.004], [6.513, 7.468, 14.115], [5.818, 1.042, 16.054], [2.627, 7.011, 14.91], [5.723, 9.267, 13.141], [2.808, 9.498, 14.793], [10.058, 0.776, 17.936], [5.982, 2.626, 12.559], [4.67, 2.173, 14.653], [6.93, 8.054, 16.465], [0.683, 6.08, 13.105], [9.236, 6.926, 15.386], [7.51, 2.282, 15.783]]}, "structure_after_r2SCAN": {"cell_angstrom": [10.5, 10.5, 29.0], "elements": "Si Si Si Si O Si O O O O O O O O Si O Si O O O O Si Si O Si O Si Si O Si O Si O O Si O O Si Si O Si O O O Si O Si O O O O O O O O Si O O O Si O O O O O O Si O O O Si O O O O Hf Hf Hf O O Hf O Hf O Hf O O Hf O O Hf Hf O O Hf Hf O O Hf Hf O O O O Hf O O Hf O Hf O O Hf O O O O O O O Hf O O O O Hf Hf O O O O O Hf Hf O O O O O O O O Hf Hf Pr Pr O O O Pr O O O O Zr O Zr Pr O Pr O Pr O O O", "tags": "101101010100101010011001100100000010100100011100110111110010110101011110122222222111122111122121111111221112212121212212111211212211122212122222111111111111111111111", "positions_angstrom": [[3.276, 0.187, 11.537], [0.029, 0.477, 6.022], [8.399, 0.934, 14.855], [2.05, 2.451, 9.65], [0.359, 4.674, 5.383], [9.621, 3.439, 10.8], [9.82, 3.483, 7.405], [9.418, 8.264, 12.282], [0.684, 6.24, 7.593], [7.029, 9.304, 11.644], [0.181, 1.954, 5.371], [3.672, 9.9, 7.674], [0.215, 6.995, 9.939], [10.15, 7.222, 5.394], [4.571, 3.838, 9.343], [7.643, 7.976, 5.472], [9.278, 6.275, 9.958], [6.54, 6.491, 7.27], [8.519, 3.264, 5.102], [3.562, 9.686, 10.308], [10.087, 8.376, 19.165], [5.299, 6.483, 8.282], [2.772, 0.63, 7.073], [7.208, 0.926, 13.703], [8.407, 8.758, 11.092], [7.267, 3.893, 7.324], [9.726, 9.904, 8.543], [6.617, 5.765, 14.096], [4.418, 3.445, 7.774], [9.18, 8.419, 5.899], [9.658, 9.838, 5.223], [4.358, 3.107, 6.203], [4.987, 6.878, 5.191], [2.139, 1.494, 8.301], [3.305, 2.796, 14.906], [1.559, 10.446, 6.231], [2.12, 10.35, 12.634], [0.732, 6.16, 5.963], [6.57, 6.749, 5.682], [5.116, 7.992, 8.909], [3.713, 6.039, 5.854], [9.44, 8.628, 7.518], [3.912, 6.239, 7.458], [5.336, 2.925, 10.388], [3.728, 8.853, 8.946], [6.828, 5.383, 15.681], [8.556, 4.02, 8.279], [9.779, 0.637, 7.467], [4.687, 0.522, 12.27], [3.181, 3.72, 16.236], [2.232, 6.563, 5.461], [0.563, 2.951, 10.134], [5.274, 5.332, 9.418], [8.134, 7.346, 10.297], [8.483, 3.183, 9.652], [9.763, 5.776, 16.489], [7.074, 5.351, 5.031], [8.817, 5.601, 8.602], [9.395, 2.662, 12.143], [9.993, 3.36, 5.794], [9.498, 5.089, 11.065], [2.554, 1.547, 10.91], [3.708, 4.437, 5.506], [0.737, 9.252, 8.796], [3.584, 1.677, 6.114], [5.352, 5.018, 13.397], [7.146, 3.866, 5.7], [2.946, 3.809, 9.694], [2.59, 7.687, 8.947], [8.941, 9.88, 9.944], [1.014, 7.584, 8.669], [5.812, 2.971, 5.47], [8.821, 6.332, 17.708], [1.004, 6.67, 23.83], [8.007, 6.669, 23.823], [4.507, 0.05, 22.353], [6.256, 2.715, 23.453], [8.006, 0.052, 22.354], [6.256, 4.186, 22.06], [9.758, 6.714, 21.868], [9.755, 2.714, 23.46], [5.788, 0.207, 17.882], [2.331, 7.148, 16.778], [5.606, 2.833, 17.026], [0.897, 9.677, 18.345], [6.257, 6.713, 21.867], [9.757, 4.186, 22.069], [4.244, 3.949, 18.11], [6.125, 4.998, 18.268], [4.461, 5.263, 20.231], [9.596, 6.449, 13.193], [8.007, 5.3, 22.35], [8.002, 3.862, 23.88], [4.734, 2.579, 19.593], [1.006, 5.302, 22.356], [6.317, 1.298, 19.597], [1.194, 8.874, 16.523], [4.096, 8.305, 12.929], [7.377, 3.856, 17.106], [2.946, 1.428, 19.759], [9.942, 1.117, 14.571], [2.834, 0.126, 18.225], [2.753, 1.466, 21.87], [2.755, 9.438, 22.069], [9.596, 1.64, 19.629], [2.292, 8.136, 18.798], [4.555, 0.102, 20.218], [1.004, 0.052, 22.356], [6.258, 1.463, 21.87], [6.12, 6.469, 19.681], [2.752, 6.717, 21.872], [10.242, 3.341, 19.082], [4.506, 5.301, 22.352], [3.993, 8.374, 16.774], [4.508, 6.667, 23.826], [7.986, 5.81, 20.24], [9.755, 9.437, 22.064], [4.507, 3.86, 23.878], [7.721, 2.508, 18.75], [6.257, 9.435, 22.063], [4.453, 9.157, 18.529], [7.99, 0.362, 20.244], [6.342, 7.98, 18.377], [1.006, 1.42, 23.831], [2.468, 3.026, 18.698], [9.766, 6.536, 19.65], [2.756, 2.714, 23.456], [1.012, 0.474, 20.173], [8.005, 9.111, 23.881], [1.003, 9.112, 23.881], [1.012, 5.741, 20.191], [7.849, 10.162, 15.767], [2.876, 6.54, 19.834], [2.755, 7.965, 23.457], [4.507, 9.109, 23.88], [1.006, 3.863, 23.883], [3.325, 5.798, 17.981], [8.006, 1.42, 23.83], [4.502, 7.792, 20.016], [4.505, 1.418, 23.825], [2.756, 4.187, 22.067], [9.755, 1.466, 21.874], [6.256, 7.963, 23.453], [9.755, 7.964, 23.454], [3.101, 5.969, 13.049], [0.946, 1.917, 13.028], [9.344, 4.216, 16.305], [5.117, 10.004, 14.994], [2.239, 1.55, 15.137], [0.807, 2.951, 17.062], [2.761, 3.527, 13.548], [7.944, 5.319, 13.256], [0.788, 5.752, 16.992], [6.561, 7.44, 14.121], [5.978, 1.042, 15.984], [2.539, 7.101, 14.854], [5.737, 9.266, 13.171], [2.806, 9.552, 14.792], [10.314, 0.86, 17.899], [5.979, 2.637, 12.562], [4.808, 2.223, 14.638], [7.381, 7.92, 16.36], [0.804, 5.683, 13.024], [9.457, 6.761, 15.218], [7.749, 2.175, 15.808]]}, "notes_on_the_results": {"known_limit": "Where our DFT code holds a lanthanide's 4f shell in the core, it uses pslibrary's PAW files with an added f projector. That projector was set by agreement with VASP, so a repeat in VASP isn't wholly independent. "}, "run_times": ["melt and quench of 2 cells with the learned potential PET-MAD, 64 runs (165 atoms): 2,134 to 5,197 s each on 4 vCPUs (AMD EPYC, Intel Xeon).", "r²SCAN relaxation in our DFT code, 128 runs (165 atoms): 143 to 984 s each on 16 vCPUs (AMD EPYC, Intel Xeon).", "HSE06 single point in our DFT code, 4 runs (165 atoms): 661 to 1,002 s each on 16 vCPUs (AMD EPYC, Intel Xeon)."]}